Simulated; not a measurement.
{"formula": "Zr4InAlN2", "space_group": "P-6m2", "property": "Bader charges", "method": {"name": "r²SCAN, with Bader's analysis of the density", "program": "our DFT code", "known_error": "In our tests on over 100 crystals, our DFT code's and VASP's mean charges of an element differed by 0.01 e in the median, and by about 0.3 e at most, in perchlorates, where our DFT code's match a calculation with all the electrons."}, "notes": ["A Bader charge is not an oxidation state: in a salt it's usually smaller, and in an alloy it also counts how the atoms share the space.", "Our own script averages the atoms' charges, and gives any maximum of the density on a bond between two like atoms of a non-metal or metalloid to those atoms.", "Electrons between the atoms, as in an electride, count as an atom's unless the density has a maximum there."], "structure": {"cell": {"a": 3.27, "c": 14.639}, "sites": [["Zr", "2g", 0, 0, 0.3424], ["Zr", "2h", "1/3", "2/3", 0.1698], ["In", "1a", 0, 0, 0], ["Al", "1d", "1/3", "2/3", 0.5], ["N", "2i", "2/3", "1/3", 0.2553]], "relaxed_in": "r²SCAN", "starting_structure": "a calculated one from the Open Quantum Materials Database"}, "values": {"mean_charges_e": {"Zr": 1.47, "In": -0.96, "Al": -0.97, "N": -1.96}, "mean_basin_volumes_Å3": {"Zr": 14.8, "In": 27.1, "Al": 24.2, "N": 12.5}}, "ground_state": {"method": "r²SCAN", "program": "our DFT code", "energy_above_hull_meV_per_atom": 31, "magnetic_order": "none"}, "run_times": {"this_property": ["Our DFT code, r²SCAN single point with Bader charges (8 atoms, 900 k-points): 23 s on 4 vCPUs (AMD EPYC)."]}}